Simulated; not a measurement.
{"formula": "Sc6MnP2", "space_group": "P-62m", "property": "optical response and colour of a metal", "method": {"name": "r²SCAN", "program": "dft", "known_error": "In our tests on 21 metals, its reflectance near 633 nm missed the measured one by 4 percentage points in the median, but by 19 to 28 in copper, TiN and AuAl₂, and in an earlier test by 38 in VN."}, "notes": ["The spectrum is that of independent particles, without local fields or spin–orbit coupling. The free electrons' damping isn't calculated, but taken as 0.1 eV. The transitions between bands are smeared by 0.1 eV, and their lifetimes, which would smooth peaks and dips, are left out.", "A reflectance is a flat surface's at normal incidence, and the colour is that of its mirror reflection in daylight. They and ε are means over polarisations. The film is free-standing and has that mean ε, and the sunlight is AM1.5G. The sphere is far smaller than the wavelength, and a value for a range is a mean over photon energy. The dip is the lowest clear local minimum from 390 to 750 nm, and its place is only rough.", "These are the figures of the magnetic order that is given, and can change much with that order. The plasma energy and colour can be far off if the moments are false.", "The lowest plasmon is taken as the first energy at which ε₁ rises through zero with an ε₂ under 2, or under 5 if that zero is sharp. The strongest peak of energy loss can lie far higher. Over 8 eV ε₁ often grazes zero, so the plasmon can be many eV wide, and another zero could have counted. Its energy hasn't been tested against measurement.", "The remaining notes are on the crystal's structure and ground state.", "r²SCAN can give a metal moments that are too large, or that the real one lacks, and can choose the wrong order."], "structure": {"cell": {"a": 7.148, "c": 3.98}, "sites": [["Sc", "3f", 0.4143, 0, 0], ["Sc", "3g", 0.7494, 0, 0.5], ["Mn", "1a", 0, 0, 0], ["P", "2d", "1/3", "2/3", 0.5]], "relaxed_in": "r²SCAN", "starting_structure": "a calculated one from the Open Quantum Materials Database"}, "values": {"unscreened_plasma_energy_of_free_electrons_eV": 1.75, "least_unscreened_plasma_energy_over_polarisations_eV": 1.37, "polarisation_of_plasmon_and_onset": "along c", "lowest_plasmon_eV": 15.64, "interband_onset_eV": null, "reflectance_percent": {"450 nm": 33, "550 nm": 41, "633 nm": 48, "650 nm": 48}, "permittivity_at_633_nm": {"ε1": 0.19, "ε2": 14}, "dip_in_reflectance": {"wavelength_nm": 440, "reflectance_percent": 32}, "interband_ε2": {"0.5 eV": 23, "0.75 eV": 34, "1 eV": 37, "1.25 eV": 25, "1.5 eV": 22, "2 eV": 13, "3 eV": 9.3, "5 eV": 8.6}, "colour_CIELAB": {"L*": 71, "a*": 3, "b*": 10, "C*": 10}, "sunlight_absorbed_by_an_opaque_piece_percent": 51, "daylight_through_a_10_nm_film_percent": 38, "width_of_hyperbolic_range_eV": 0.0, "absorption_of_a_small_sphere_in_water_um2_per_um3": {"400 to 700 nm": 18, "700 to 1350 nm": 5.9}, "mean_interband_ε2_from_800_to_2500_nm": 30}, "ground_state": {"method": "r²SCAN", "program": "dft", "energy_above_hull_meV_per_atom": 22, "magnetic_order": "ferrimagnetic"}, "notes_on_the_results": {"notes": ["The free electrons' plasma energy is 1.75 eV (1.4 across c and 2.3 along c). The plasmon is given for light polarised along c, where the crystal conducts best. That polarisation's ε₁ first rises through zero at 0.37 eV, but with an ε₂ of 18 that is too damped to count as a plasmon. The lowest zero that is sharp, or has little loss, is the plasmon at 15.64 eV.", "Up to 8 eV, the mean ε₂ of the transitions between bands has local peaks of 39 at 0.9 eV and 12 at 3.8 eV. For light polarised along c, the ε₂ of the transitions between bands is already over 1 at 0.3 eV, the lowest energy that is looked at, so no onset is given. A clear window, in which it stays under 1 just above the plasmon, is looked for only where the plasmon lies under 5 eV.", "At 633 nm, by axis, ε is −1.9 + 14i across c and 4.3 + 12i along c. Depending on the polarisation, it reflects 51% across c and 41% along c, a contrast of 10 points.", "Between 0.5 and 5 eV, a small sphere of it in water absorbs with its most prominent peak at 2.68 eV, where its cross-section for each volume is 21 μm² per μm³ and ε is 2.9 + 8.0i. By 5 eV that cross-section has risen further, to 60. The sphere's plasmon needs ε₁ near −3.5 and a small ε₂.", "From 1.45 eV to 2.23 eV, ε₁ is negative for one polarisation and positive for another, and that is the widest of several such stretches. But to count as hyperbolic it has to be larger in size than ε₂ in both, and no such range is 0.05 eV wide. Within that stretch it comes nearest at 2.04 eV, where ε is −2.0 + 13i across c and 4.4 + 12i along c."]}, "run_times": {"this_property": ["r²SCAN single point with independent-particle optics (9 atoms, 637 k-points, 134 bands, k·p interpolation between the k-points, spin-polarised): 3.3 min on 4 vCPUs (AMD EPYC)."]}}